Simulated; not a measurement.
{"material": "amorphous C₈₆H₁₄ at 3.024 g/cm³", "family": "covalent amorphous films", "design": {"base": "C", "second": "H", "second_percent": 14, "third": null, "third_percent": 0, "fourth": null, "fourth_percent": 0, "packing": 95}, "nominal_atomic_percent": {"C": 86.0, "H": 14.0}, "method": "Learned potentials (NEPs) cooled 6 melts of about 114 atoms (starting temperature 4000 K) at 8.8 to 560 K/ps, at the design's density. Of several coolings of each, the amorphous one of lowest energy was annealed by the learned potential PET-MAD. The amorphous ones were 5 from NEP89. r²SCAN+rVV10 then relaxed each glass's atoms at 0 K. Springs hindered gas molecules from forming while it was hot, and where there is Si they also hinder any O from bonding to C or H. The density is an input. So fast a quench leaves far more dangling bonds than a real film has, and the composition may really crystallise or unmix. VASP then calculated the cells in r²SCAN+rVV10 at one k-point, without spin. A cell counts as relaxed if no force is over 0.15 eV/Å. A learned potential proposes how the ions follow a strain or a field, and directions in which it slides are pinned. That can leave one cell's modulus a fifth too high. The moduli are Voigt's averages, an upper bound. Neighbours are counted within 0.4 Å of the sum of their covalent radii but not across four-membered rings, and their means are over the atoms other than hydrogen. The mean bond length averages each kind of bond's median, and leaves out bonds to hydrogen. The formation energy is from the elements' crystals and molecules, whose runs had their own cutoff and k-meshes, with no correction. The electrons' responses are plain r²SCAN's. The spectrum is of independent electrons on a finer mesh, with the empty bands raised by HSE06's shift. The index is at 633 nm, from ε∞ in a finite field, with that spectrum's dispersion. A defect's absorption can pull a cell's index below √ε∞.", "check_against_measurements": {"summary": "Against measurements on deposited films, at their measured densities, this method's mean error, and its root-mean-square error in a change, were: Young's modulus 15% high and 31% (9 cases, and 4 with no value); index 31% high and 76% (10 cases, and 7 with no value); dielectric constant κ 4% low and 23% (13 cases, and 1 with no value). Over amorphous materials of all sorts, they were 1% high and 2% for 50 bond lengths, and 1% high and 13% for 53 coordination numbers. The index did no better than predicting no change. No formation energy or thermal conductivity was compared.", "properties": {"Young's modulus": {"bar": "missed, with an error in a change of 31%, against a bar of 22% and 143% for predicting no change", "least_change_taken_as_resolved": "37%"}, "dielectric constant κ": {"bar": "missed, with an error in a change of 23%, against a bar of 15% and 40% for predicting no change", "least_change_taken_as_resolved": "27%"}, "mean bond length": {"bar": "missed, with an error in a change of 2.7% among films, against a bar of 2% and 22% for predicting no change", "least_change_taken_as_resolved": "4%"}, "mean coordination number": {"bar": "missed, with an error in a change of 13% (15% among films), against a bar of 10% and 69% for predicting no change", "least_change_taken_as_resolved": "17%"}}, "failed": {"refractive index": "an error in a change of 76%, against a bar of 3.5% and 18% for predicting no change"}}, "caution": "Some of these results are doubtful; see the notes after them.", "density_g_per_cm3": {"mean": 3.024, "standard_error": 0.0, "cells": 5}, "youngs_modulus_gpa": {"mean": 669.968, "standard_error": 6.899, "cells": 5}, "mean_coordination": {"mean": 3.701, "standard_error": 0.023, "cells": 5}, "mean_bond_length_angstrom": {"mean": 1.512, "standard_error": 0.003, "cells": 5}, "formation_energy_ev_per_atom": {"mean": 0.488, "standard_error": 0.025, "cells": 5}, "pressure_gpa": {"mean": 21.656, "standard_error": 1.696, "cells": 5}, "reuss_lower_bound_on_youngs_modulus_gpa": 657.906, "neighbours": {"C": {"C": {"number": 3.537, "median_distance_angstrom": 1.512}, "H": {"number": 0.164, "median_distance_angstrom": 1.08}}, "H": {"C": {"number": 1.0, "median_distance_angstrom": 1.08}}}, "notes_on_the_results": {"remarks": ["1 of the 6 melts ended with crystallites or stacked layers, and is left out.", "Cell 1 gave no response to a field. Its gap in r²SCAN is under 0.25 eV, which is too narrow for a finite field.", "Cell 2 gave no response to a field. Its gap in r²SCAN is under 0.25 eV, which is too narrow for a finite field.", "Cell 3 gave no response to a field. The electrons didn't reach self-consistency.", "Cell 4 gave no response to a field. Its gap in r²SCAN is under 0.25 eV, which is too narrow for a finite field.", "HSE06's highest filled and lowest empty levels at Γ, which may be a defect's, lie 0.25, 0.41, 0.52, 0.60 eV apart in the cells. It puts the six levels on each side of the gap 0.72 eV further apart, on average, than r²SCAN does."]}, "run_times": ["melt and quenches on learned NEPs in LAMMPS, and an anneal on PET-MAD-S 1.6, 6 runs (113 to 114 atoms): 8,054 to 8,229 s each on 4 vCPUs (AMD EPYC).", "r²SCAN+rVV10 relaxation in VASP, 5 runs (113 to 114 atoms): 273 to 507 s each on 16 vCPUs (AMD EPYC, Intel Xeon).", "a step, with no result, 4 runs: 45 to 1,068 s each on 16 vCPUs (AMD EPYC, Intel Xeon).", "r²SCAN+rVV10 elastic constants in VASP, 5 runs (113 to 114 atoms): 437 to 1,024 s each on 16 vCPUs (AMD EPYC, Intel Xeon).", "HSE06 levels in VASP, 4 runs (113 to 114 atoms): 54 to 363 s each on 16 vCPUs (AMD EPYC, Intel Xeon).", "r²SCAN optical spectrum in VASP, 4 runs (113 to 114 atoms): 234 to 343 s each on 16 vCPUs (AMD EPYC, Intel Xeon)."]}